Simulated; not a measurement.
{"material": "amorphous SiO₂/largely crystalline HfO₂ with an oxide layer of 75% Ga and 25% Tl", "family": "dipole layers between amorphous silica and largely crystalline hafnia", "design": {"dopant": "Tl", "codopant": "Ga", "share": 75}, "added_cations_1e14_per_cm2": {"Ga": 5.44, "Tl": 1.81}, "method": "Learned potentials made this structure. NEP89 quenched the two films, and PET-MAD relaxed them, and then, with every mass set to 25 u, melted the middle of the stack at 5000 K, held it at 3200 K for 4.5 ps, cooled it to 1400 K in 9 ps and then to 100 K, and relaxed it. r²SCAN at 500 eV (PAW, Γ point, dipole correction) then relaxed it for up to 12 steps, towards 0.12 eV/Å. Atoms tagged 0 stayed where the potentials put them, and those tagged 2 moved as one body. The undoped stacks' and crystalline oxides' values were calculated beforehand in the DFT code, with the same PAW files. A threshold shift is the vacuum step of a blank, which is the same stack with a layer of HfO₂, less this stack's.", "check_against_measurements": "This method missed its check: for six elements, differences between mean shifts were 0.32 V off, where 0.25 was allowed and predicting no change gives 0.44. That supports a large change's direction, and not its size. The other quantities are unchecked. No measured shift was compared for Ga. No measured shift was compared for Tl.", "limits": "There is no silicon channel, gate metal or fixed charge, and the layer was put at the interface by hand. The potentials have no explicit long-range electrostatics. PET-MAD's energies favour large dipoles more than r²SCAN's do, so it probably exaggerates differences between layers. The slab's free faces can set its gap. The melt's height is fixed by an assumed volume for each oxide, which the added thickness mostly repeats.", "note": "This is one small glass. Its step scatters from glass to glass by 0.6 to 1.2 V, depending on the layer, so only the mean of many is a prediction. A state's shares are as the DFT code divides it among the atoms, and another division would give other shares.", "zero_of_the_shifts": "The blank only adds HfO₂ to HfO₂, which should shift nothing, yet its vacuum step lies 0.26 ± 0.05 V from that of the stack with no layer, for an unknown cause. So the zero of these shifts is unsure by about that much, and those from the blank were mostly more negative than the measured ones.", "threshold_shift_of_all_cells_V": {"mean": -0.435, "standard_error": 0.077, "cells": 125, "mean_from_the_stack_with_no_layer": -0.174}, "r2SCAN": {"vacuum_step_hafnia_less_silica_eV": -1.539, "slab_gap_eV": 4.092, "highest_filled_state_shares": {"Si": 0.0, "O": 0.73, "Hf": 0.02, "Ga": 0.03, "Tl": 0.22}, "lowest_empty_state_shares": {"Si": 0.0, "O": 0.45, "Hf": 0.48, "Ga": 0.06, "Tl": 0.01}, "threshold_shift_V": -0.256, "largest_force_left_eV_per_angstrom": 0.086, "dopants": {"Ga": {"effective_coordination_number": 4.06, "oxygen_bond_angstrom": 1.869, "share_of_its_oxygens_on_Si": 0.25, "share_of_its_oxygens_on_Hf": 0.7}, "Tl": {"effective_coordination_number": 5.49, "oxygen_bond_angstrom": 2.872, "share_of_its_oxygens_on_Si": 0.67, "share_of_its_oxygens_on_Hf": 0.42}}, "Si_O_Si_bridges": 44, "oxygens_on_one_Si": 8, "O_O_bonds": 0}, "structure_from_the_learned_potentials": {"cell_angstrom": [10.5, 10.5, 29.0], "elements": "Si O O Si O O Si O O O O O O O O O O O Si Si O Si O O O O Si Si O O Si O O Si Si O Si O Si Si O O O O Si Si O O O O O O O Si Si O O O Si Si Si O O Si O O O Si O O O Si O O O O Hf O O O O Hf O O O O Hf O O O O O O Hf O Hf O O Hf O O O O Hf Hf Hf Hf Hf O Hf Hf Hf Hf O Hf Hf Hf O Hf O O O O Hf O Hf O O O O O O O O O O Hf O O Hf O Hf O O Ga Ga O Tl O Ga Tl Ga O O O O Ga Ga O O O O", "tags": "001001101000110110010000100110111011001001111000011011011100100101110101111211211112112222121222212212221121211121221122111221112212122211222112111111111111111111", "positions_angstrom": [[9.808, 4.388, 6.203], [6.827, 3.411, 7.997], [10.152, 6.237, 12.857], [0.954, 9.727, 6.65], [6.502, 7.398, 5.654], [4.661, 6.811, 10.272], [2.953, 4.475, 9.339], [2.878, 5.903, 8.559], [8.572, 7.859, 9.947], [0.759, 0.532, 5.665], [5.803, 4.938, 6.206], [9.678, 7.114, 7.658], [6.678, 6.076, 12.605], [3.662, 2.006, 11.704], [9.866, 4.404, 7.818], [3.028, 8.417, 9.211], [9.405, 1.432, 12.359], [4.779, 7.23, 7.491], [6.358, 0.833, 6.638], [4.68, 0.275, 14.132], [8.28, 4.0, 5.809], [10.03, 7.358, 6.095], [0.396, 3.266, 5.71], [7.738, 0.859, 7.537], [6.394, 4.652, 10.276], [0.888, 8.255, 5.969], [6.811, 3.658, 6.4], [9.523, 9.101, 10.572], [2.752, 9.944, 11.333], [4.859, 0.7, 7.354], [10.446, 4.078, 9.274], [2.375, 7.356, 11.517], [5.876, 3.487, 12.516], [3.263, 0.778, 7.789], [5.849, 3.449, 9.316], [3.132, 4.814, 10.93], [3.914, 7.117, 8.834], [10.159, 9.804, 7.672], [5.279, 2.134, 11.853], [6.037, 6.415, 6.85], [4.265, 3.652, 8.816], [0.323, 3.694, 12.271], [5.877, 2.118, 10.305], [1.542, 3.741, 9.13], [3.606, 6.268, 11.452], [0.844, 1.93, 6.515], [7.196, 6.24, 8.008], [6.655, 10.052, 5.657], [10.175, 5.834, 5.528], [1.192, 1.462, 11.107], [10.197, 5.329, 10.299], [2.39, 1.992, 7.078], [0.59, 8.84, 10.232], [2.696, 1.004, 10.89], [7.415, 8.677, 6.052], [9.265, 8.973, 12.173], [9.747, 2.813, 10.042], [3.176, 1.005, 9.358], [9.21, 0.554, 8.184], [8.287, 7.394, 8.426], [10.387, 2.324, 11.469], [6.299, 2.237, 5.794], [8.869, 8.301, 5.407], [2.149, 8.653, 10.564], [10.222, 1.77, 7.715], [8.402, 4.334, 12.012], [5.585, 0.901, 12.885], [6.827, 4.658, 11.862], [7.6, 8.695, 7.694], [9.058, 10.495, 9.766], [2.43, 9.941, 7.318], [9.894, 5.009, 11.896], [6.2, 5.516, 19.972], [8.439, 2.359, 15.164], [5.65, 7.644, 18.332], [6.27, 9.052, 23.582], [6.132, 4.278, 17.192], [1.545, 0.394, 17.428], [2.772, 9.055, 23.584], [2.164, 3.252, 16.352], [0.212, 8.28, 15.146], [7.42, 0.969, 16.214], [6.389, 4.75, 15.369], [4.516, 6.649, 21.579], [1.326, 5.824, 17.657], [8.165, 7.327, 14.72], [4.515, 2.651, 23.155], [9.768, 6.613, 23.54], [1.018, 9.374, 21.77], [2.768, 3.8, 23.593], [6.44, 2.308, 17.354], [6.266, 1.358, 23.526], [4.368, 5.172, 17.834], [2.769, 10.489, 22.05], [1.01, 1.404, 21.57], [6.27, 10.49, 22.053], [4.514, 1.399, 21.57], [0.776, 8.395, 17.776], [9.77, 10.493, 22.056], [9.77, 9.057, 23.588], [9.857, 5.728, 19.882], [4.519, 9.372, 21.764], [8.019, 1.402, 21.574], [4.52, 7.905, 23.16], [10.366, 9.937, 16.29], [8.084, 10.026, 19.104], [1.016, 2.651, 23.16], [2.502, 4.055, 18.072], [6.263, 3.8, 23.583], [1.102, 6.802, 19.396], [8.013, 6.314, 19.383], [5.359, 8.831, 16.775], [8.021, 7.906, 23.161], [2.17, 6.34, 14.944], [6.266, 5.24, 22.059], [2.767, 5.241, 22.066], [4.462, 6.503, 19.396], [8.793, 10.256, 15.036], [1.019, 7.908, 23.165], [9.766, 1.361, 23.531], [7.769, 5.186, 17.78], [2.71, 0.283, 19.905], [2.873, 7.936, 19.296], [9.768, 5.243, 22.067], [8.022, 6.652, 21.578], [3.609, 7.505, 14.367], [8.538, 8.152, 19.031], [6.33, 0.169, 19.92], [8.019, 4.126, 21.773], [8.022, 9.374, 21.768], [2.623, 5.432, 19.894], [2.769, 6.612, 23.536], [0.613, 0.883, 15.028], [2.764, 1.358, 23.521], [1.018, 4.127, 21.778], [6.272, 6.61, 23.531], [0.955, 1.186, 19.377], [4.267, 10.208, 17.89], [4.514, 4.123, 21.768], [8.017, 2.654, 23.16], [9.766, 3.802, 23.592], [4.553, 1.044, 19.373], [3.891, 2.72, 18.748], [1.014, 6.654, 21.582], [9.548, 7.78, 13.649], [2.158, 1.595, 15.741], [6.998, 9.791, 17.401], [6.46, 8.574, 11.831], [1.004, 3.031, 18.969], [9.456, 1.262, 14.114], [9.58, 4.595, 15.61], [6.734, 6.285, 14.456], [3.177, 8.384, 16.397], [9.859, 0.12, 19.957], [5.798, 10.466, 15.309], [5.399, 7.394, 15.273], [2.59, 9.294, 17.985], [1.372, 7.187, 16.296], [4.003, 9.37, 13.722], [9.113, 0.519, 17.55], [3.61, 1.291, 14.752], [4.194, 6.291, 12.919]]}, "structure_after_r2SCAN": {"cell_angstrom": [10.5, 10.5, 29.0], "elements": "Si O O Si O O Si O O O O O O O O O O O Si Si O Si O O O O Si Si O O Si O O Si Si O Si O Si Si O O O O Si Si O O O O O O O Si Si O O O Si Si Si O O Si O O O Si O O O Si O O O O Hf O O O O Hf O O O O Hf O O O O O O Hf O Hf O O Hf O O O O Hf Hf Hf Hf Hf O Hf Hf Hf Hf O Hf Hf Hf O Hf O O O O Hf O Hf O O O O O O O O O O Hf O O Hf O Hf O O Ga Ga O Tl O Ga Tl Ga O O O O Ga Ga O O O O", "tags": "001001101000110110010000100110111011001001111000011011011100100101110101111211211112112222121222212212221121211121221122111221112212122211222112111111111111111111", "positions_angstrom": [[9.808, 4.388, 6.203], [6.827, 3.411, 7.997], [10.209, 6.272, 12.788], [0.954, 9.727, 6.65], [6.502, 7.398, 5.654], [4.655, 6.795, 10.266], [2.954, 4.474, 9.326], [2.878, 5.903, 8.559], [8.576, 7.847, 9.944], [0.759, 0.532, 5.665], [5.803, 4.938, 6.206], [9.678, 7.114, 7.658], [6.696, 6.052, 12.668], [3.688, 2.046, 11.649], [9.866, 4.404, 7.818], [3.027, 8.418, 9.218], [9.343, 1.444, 12.212], [4.779, 7.23, 7.491], [6.358, 0.833, 6.638], [4.695, 0.288, 13.976], [8.28, 4.0, 5.809], [10.03, 7.358, 6.095], [0.396, 3.266, 5.71], [7.738, 0.859, 7.537], [6.369, 4.677, 10.279], [0.888, 8.255, 5.969], [6.811, 3.658, 6.4], [9.506, 9.099, 10.573], [2.739, 9.968, 11.332], [4.859, 0.7, 7.354], [10.482, 4.096, 9.25], [2.397, 7.373, 11.523], [5.929, 3.461, 12.492], [3.263, 0.778, 7.789], [5.852, 3.474, 9.303], [3.101, 4.813, 10.917], [3.914, 7.117, 8.834], [10.159, 9.804, 7.672], [5.31, 2.143, 11.779], [6.037, 6.415, 6.85], [4.265, 3.652, 8.816], [0.314, 3.692, 12.252], [5.911, 2.126, 10.247], [1.562, 3.723, 9.085], [3.595, 6.255, 11.446], [0.844, 1.93, 6.515], [7.196, 6.24, 8.008], [6.655, 10.052, 5.657], [10.175, 5.834, 5.528], [1.203, 1.495, 11.084], [10.28, 5.349, 10.272], [2.39, 1.992, 7.078], [0.581, 8.847, 10.262], [2.703, 1.026, 10.879], [7.415, 8.677, 6.052], [9.201, 8.967, 12.165], [9.758, 2.843, 9.994], [3.19, 0.999, 9.353], [9.21, 0.554, 8.184], [8.287, 7.394, 8.426], [10.384, 2.344, 11.412], [6.299, 2.237, 5.794], [8.869, 8.301, 5.407], [2.147, 8.666, 10.57], [10.222, 1.77, 7.715], [8.428, 4.384, 11.928], [5.622, 0.863, 12.732], [6.844, 4.671, 11.855], [7.6, 8.695, 7.694], [9.047, 10.486, 9.756], [2.43, 9.941, 7.318], [9.93, 5.032, 11.856], [6.188, 5.656, 19.645], [8.338, 2.521, 14.962], [5.85, 7.904, 18.255], [6.313, 9.331, 23.274], [6.027, 4.353, 17.34], [1.606, 0.616, 17.147], [2.814, 9.334, 23.276], [2.314, 3.42, 16.078], [0.173, 8.461, 14.974], [7.401, 1.167, 16.076], [6.201, 4.706, 15.474], [4.559, 6.928, 21.271], [1.304, 6.051, 17.409], [8.337, 7.026, 14.788], [4.558, 2.93, 22.848], [9.811, 6.892, 23.233], [1.061, 9.653, 21.462], [2.811, 4.079, 23.285], [6.406, 2.295, 17.464], [6.309, 1.638, 23.218], [4.339, 5.597, 17.535], [2.812, 10.768, 21.742], [1.053, 1.683, 21.263], [6.313, 10.769, 21.746], [4.557, 1.678, 21.262], [0.839, 8.655, 17.539], [9.812, 10.772, 21.748], [9.813, 9.336, 23.28], [9.872, 5.975, 19.594], [4.562, 9.651, 21.457], [8.062, 1.682, 21.266], [4.563, 8.184, 22.852], [10.346, 10.144, 16.109], [8.164, 10.223, 18.89], [1.059, 2.93, 22.853], [2.58, 4.365, 17.734], [6.306, 4.079, 23.275], [1.097, 7.069, 19.127], [8.009, 6.561, 19.083], [5.468, 8.988, 16.62], [8.064, 8.185, 22.853], [2.163, 6.51, 14.789], [6.309, 5.519, 21.752], [2.81, 5.52, 21.758], [4.47, 6.808, 19.146], [8.742, 10.396, 14.899], [1.062, 8.187, 22.858], [9.809, 1.64, 23.223], [7.778, 5.281, 17.608], [2.824, 0.652, 19.574], [2.907, 8.222, 19.062], [9.811, 5.522, 21.759], [8.065, 6.931, 21.27], [3.736, 7.519, 14.307], [8.71, 8.368, 18.754], [6.377, 0.38, 19.644], [8.062, 4.405, 21.465], [8.065, 9.653, 21.46], [2.644, 5.711, 19.61], [2.812, 6.892, 23.229], [0.559, 1.094, 14.84], [2.807, 1.637, 23.213], [1.06, 4.406, 21.47], [6.314, 6.889, 23.223], [1.038, 1.447, 19.101], [4.364, 10.457, 17.64], [4.557, 4.402, 21.46], [8.059, 2.933, 22.852], [9.809, 4.082, 23.285], [4.75, 1.404, 18.983], [4.181, 3.204, 18.41], [1.057, 6.933, 21.275], [9.52, 7.761, 13.601], [2.157, 1.753, 15.506], [7.141, 9.907, 17.164], [6.399, 8.596, 11.709], [1.183, 3.278, 18.686], [9.384, 1.404, 13.967], [9.626, 4.73, 15.613], [6.764, 6.174, 14.528], [3.306, 8.549, 16.235], [9.942, 0.352, 19.674], [5.798, 10.614, 15.186], [5.544, 7.47, 15.216], [2.68, 9.562, 17.738], [1.347, 7.422, 16.075], [4.142, 9.33, 13.574], [9.143, 0.79, 17.346], [3.535, 1.252, 14.488], [4.22, 6.236, 12.892]]}, "run_times": ["melt and quench of 2 cells with the learned potential PET-MAD, 64 runs (162 atoms): 3,101 to 7,456 s each on 4 vCPUs (AMD EPYC, Intel Xeon).", "r²SCAN relaxation, 126 runs (162 atoms): 112 to 1,014 s each on 16 vCPUs (AMD EPYC, Intel Xeon).", "HSE06 single point, 4 runs (162 atoms): 435 to 557 s each on 16 vCPUs (AMD EPYC)."]}